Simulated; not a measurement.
{"formula": "LiMg2OsH7", "space_group": "P6_3/mmc", "property": "Bader charges", "method": {"name": "r²SCAN, with Bader's analysis of the density", "program": "our DFT code", "known_error": "In our tests on over 100 crystals, our DFT code's and VASP's mean charges of an element differed by 0.01 e in the median, and by about 0.3 e at most, in perchlorates, where our DFT code's match a calculation with all the electrons."}, "notes": ["Sites are numbered by element in the order of the structure's list, and are given only where an element's atoms differ by 0.05 e or more.", "A Bader charge is not an oxidation state: in a salt it's usually smaller, and in an alloy it also counts how the atoms share the space.", "Our own script averages the atoms' charges, and gives any maximum of the density on a bond between two like atoms of a non-metal or metalloid to those atoms.", "The values leave out spin–orbit coupling.", "The remaining notes are on the crystal's structure and ground state.", "The gap in r²SCAN is typically 20 to 30% too narrow, by our tests.", "With spin–orbit coupling a gap in r²SCAN is usually too narrow, so it needn't be nearer the real one than the gap without."], "structure": {"cell": {"a": 4.696, "c": 10.666}, "sites": [["Li", "2b", 0, 0, 0.25], ["Mg", "4f", "1/3", "2/3", 0.0761], ["Os", "2a", 0, 0, 0], ["H", "2c", "1/3", "2/3", 0.25], ["H", "12k", 0.1656, 0.3312, 0.5963]], "relaxed_in": "r²SCAN", "starting_structure": "a calculated one from the Materials Project"}, "values": {"mean_charges_e": {"Li": 0.89, "Mg": 1.69, "Os": -0.46, "H": -0.54}, "charges_of_unlike_sites_e": {"H1": -0.85, "H2": -0.49}, "mean_basin_volumes_Å3": {"Li": 3.8, "Mg": 5.7, "Os": 20.4, "H": 9.4}}, "ground_state": {"method": "r²SCAN", "program": "our DFT code", "energy_above_hull_meV_per_atom": 0, "magnetic_order": "none"}, "run_times": {"this_property": ["Our DFT code, r²SCAN single point with Bader charges (22 atoms, 256 k-points): 26 s on 4 vCPUs (Intel Xeon)."]}}